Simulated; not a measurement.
{"formula": "Ca3Ti2O7", "space_group": "Cmc2_1", "property": "point defect", "of": {"defect": "Nb on Ti's site"}, "method": {"name": "HSE06 supercell at one k-point, with the atoms held where r²SCAN left them after a search in PBEsol, and corrected for its size", "program": "VASP 6.6.1, with our DFT code for the band gap and the permittivities, and pydefect 0.10.1 for the correction", "known_error": "Twenty donors' levels were 0.13 eV from measured ones on average, but the eight deeper than 0.1 eV were 0.3 off and the worst 1.2."}, "notes": ["Charges from +1 to −1 were calculated, in a supercell of 96 atoms whose images lie 10.9 Å apart. There, at one mean-value k-point, away from Γ, VASP relaxed eight defect structures with PBEsol, and then, with r²SCAN, the best at each charge that the defect held. A relaxation stops, often at its first step in the second functional, once it is predicted to gain under 4 meV more in the first or 8 meV in the second, and that gain is counted. One that runs out of steps may have up to 50 meV left. The size correction (after Kumagai and Oba) uses a static permittivity of 25 to 100 by axis.", "Only the nearest neighbours are listed, so longer bonds may be left out.", "A shallow level's depth isn't the hybrid's own, since the model takes its mass and permittivity from the study in r²SCAN. In such a compound of Ti, HSE06's gap may be too wide as well as too narrow, and the levels' depths err with it.", "The remaining notes are on the crystal's structure and ground state.", "The gap in r²SCAN is typically 20 to 30% too narrow, by our tests."], "caution": "Some of these results are doubtful; see the notes after them.", "values": {"host_band_gap_eV": 4.06, "stable_charges": [1, 0], "further_charges_may_be_stable": true, "transition_levels": [{"charges": "+1/0", "above_valence_band_eV": 4.06, "below_conduction_band_eV": 0.0, "kind": "shallow donor"}]}, "structure": {"cell": {"a": 19.385, "b": 5.406, "c": 5.451}, "sites": [["Ca", "4a", 0, 0.2462, 0], ["Ca", "8b", 0.1876, 0.2415, 0.0761], ["Ti", "8b", 0.0996, 0.2499, 0.5438], ["O", "4a", 0, 0.3215, 0.5516], ["O", "8b", 0.0843, 0.0388, 0.2446], ["O", "8b", 0.1121, 0.4601, 0.824], ["O", "8b", 0.1976, 0.1861, 0.5164]], "relaxed_in": "r²SCAN", "starting_structure": "a calculated one from the Materials Project"}, "ground_state": {"method": "r²SCAN", "program": "our DFT code", "energy_above_hull_meV_per_atom": 11, "magnetic_order": "none"}, "notes_on_the_results": {"notes": ["VASP then ran HSE06 on two of the defect's structures and on the perfect cell, with the atoms held. Those are the states that were stable in r²SCAN or might become so, and the hybrid hasn't tested any other charge. The valence-band top is the perfect cell's highest level, moved by r²SCAN's step from its k-point to the true top, and the gap of 4.1 eV is HSE06's by our DFT code.", "As the Fermi level rises through the gap, the defect's charge goes from +1 to 0. (+1/0) is shallow: no deeper state of its electron was found, and a hydrogen-like model with a calculated band mass of 0.93 free-electron masses binds it by under 0.01 eV. No negative state was found to be stable in the gap (but no starting structure put a second electron into the first one's distortion).", "Counting from the valence-band top, the study from r²SCAN's energies, in the same gap, has (+1/0) at 3.96 eV. That study's energy at a charge of 0 isn't plain r²SCAN's, whose self-interaction tends to spread a carrier. The trapped electron's energy is taken from its orbital, as calculated in the same structure without that carrier. Not all of that study's levels are settled.", "At a charge of +1, it has 6 O at 1.99 Å, where Ti had 6 O at 1.92 to 2.01 Å.", "Where Nb has a partly filled d or f shell, its levels are less sure, since its structures and spins are r²SCAN's, and a hybrid too can misplace such a shell. At a charge of −1 the extra electrons spread widely from each of the search's usual starting structures that settled in PBEsol, whose conduction band lies too low. So four distorted starting structures were relaxed again at a k-point where that band lies 0.19 eV higher. None gave a settled structure with those electrons localised in the gap. A DX centre isn't ruled out."]}, "run_times": {"this_property": ["Our DFT code, r²SCAN single point (24 atoms, 36 k-points): 16 s on 4 vCPUs (AMD EPYC).", "Our DFT code, HSE06 single point with band energies (24 atoms, 36 k-points, bands at 3 k-points): 1.9 min on 16 vCPUs (AMD EPYC).", "Our DFT code, r²SCAN single point with band energies (24 atoms, 72 k-points, bands at 4 k-points): 28 s on 4 vCPUs (AMD EPYC).", "Our DFT code, r²SCAN DFPT Γ-point phonons, permittivity and Born charges with their ground state (24 atoms, 75 k-points, further k-points of its own for the field's response): 2.0 min on 16 vCPUs (AMD EPYC).", "pydefect, finite-size charge corrections, 15 runs: 2 to 4 s each on 4 vCPUs, summing to 43 s.", "Its runs, timed or not, include those on the perfect crystal, and the semilocal search for the defect's structures."]}}